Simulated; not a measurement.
{"property": "capture of carriers at a defect's level", "host": "monoclinic HfO₂", "formula": "HfO2", "space_group": "P2_1/c", "defect": "F on a site of O next to a vacancy of O", "symbol": "F_O–v_O", "level": "(+1/0)", "lies_on": "site 1 of O's 2 kinds (4 Hf at a mean 2.20 Å in the crystal) and site 2 of O's 2 kinds (3 Hf at a mean 2.08 Å in the crystal)", "series": ["Capture at the levels of F_O–v_O in monoclinic HfO₂", "Capture at the (+1/0) level of F_O in monoclinic HfO₂, alone and with a neighbouring defect", "Capture at the (+1/0) level of v_O in monoclinic HfO₂, alone and with a neighbouring defect"], "method": "Every value is calculated by DFT, and not measured, in our plane-wave PAW DFT code. Each is under its method's name: the screened hybrid HSE06; DD-r²SCAN, which is r²SCAN with a share of 1/ε∞ = 0.22 of unscreened exact exchange; the middle-range hybrid HISS; or plain r²SCAN, whose gap is too narrow. The cell has 144 sites, on r²SCAN's lattice, with one mean-value k-point and smooth cutoffs centred on 510 eV (HSE06 and HISS) and 570 eV (DD-r²SCAN and r²SCAN). Each charge's start came from a search of many sites, shapes and spins in r²SCAN and HSE06, on an earlier build. HSE06 relaxed those starts. To find two states that a downhill path joins, one charge's structure is then given the other charge and relaxed. Each method relaxed both states at those spins, and followed each along the line through the minima, with closed shells kept unpolarised. Lower electronic states were searched for at both minima's structures, and not at the other points. The points take a looser SCF tolerance than the default, which moved a test's energy by under 0.2 meV. Where the carrier leaves its orbital on the defect, the difference of the two curves is extended as a straight line. Levels have Kumagai and Oba's correction (Phys. Rev. B 89, 195205), and count from that method's own band edges. The ions beyond the cell are added, as a second vibration that a point charge displaces, to the relaxation energies, Huang–Rhys factors, light, barriers and cross-sections. Cross-sections follow Alkauskas, Yan and Van de Walle (Phys. Rev. B 90, 075202), on each method's anharmonic curves. All take HSE06's electron–phonon coupling with the bands within 26 meV of the edge, uncorrected for the cell's charge, and a point charge's Sommerfeld factor at HSE06's harmonic mean mass. That analysis is by our own code. There is no spin–orbit coupling, dispersion term, vibrational entropy or narrowing of the gap by vibrations.", "lab_check": {"result": "This kind missed most of the marks that were set before it was compared with measurements. Only its levels passed. The figures are HSE06's, mostly for Si, Ge and GaN, and no gate oxide or silicon nitride was checked.", "levels": "Passed in HSE06 and DD-r²SCAN, and missed in the other two. 55 of 57 were found, and missed by 0.13 eV on average (10% of the gap), and by up to 0.67. DD-r²SCAN's missed by 0.13, HISS's by 0.18 and r²SCAN's by 0.28. Differences within a host missed by 0.14 eV, which is 90% of their mean size, though those over 0.2 eV had the right sign in 93% of pairs. The only three in oxides (Ga₂O₃ and ZnO) were all about 0.4 eV too shallow (34 to 71% of their depth). HSE06's gaps of GaN and AlN are 8% too narrow, and the other hybrids' 5 to 16% too wide. Oxides' gaps may be further off.", "relaxation_energies": "Missed. 20 were too large by 0.17 eV on average (53% of the measured mean), as an offset and not a factor, and the other hybrids' were larger still. In GaN about 0.07 eV of that comes from how the measured ones are defined. Changes within a host were good to 28%, and those over 0.1 eV had the right sign in 96% of pairs. Ten phonon energies were 37% too low, largely as they leave out the ions beyond the cell.", "light": "Missed. All 16 energies were too low, by 0.45 eV on average (17%; DD-r²SCAN's missed by 12% and HISS's by 11%) and by up to 1.3 in ZnO, though changes over 0.2 eV within a host all had the right sign. Ten widths in GaN were within 11% on average, but their order was unreliable.", "cross_sections": "Missed badly. 30 of 44 got a value. The 16 that release under three times their relaxation energy were off by a median factor of 10, and by up to 10⁵. The other 14 were off by a median factor of about 6,000, and by up to 10¹⁰ or more, nearly all too low, as were all 7 at attractive centres.", "barriers": "Missed. The cross-sections' own had a value for only 11, which missed by 0.02 eV on average, or as much as their size. Of the 16 classical barriers on the curves, 8 were under 0.1 eV, and the rest were 0.12 to 2.3 eV. So a high barrier or a small cross-section here doesn't show that the real capture is slow."}, "known_error": "A random sample, of 69 levels of 25 defects, was repeated in HSE06 in a cell about twice as large, at one k-point. In gaps over 2 eV the levels moved by 0.3% of the gap on average, the relaxation energies by 1.5% of their mean and the barriers by 5% of theirs. In narrower gaps those were 1.3%, 7% and 27%, the last mostly in a few cases. Cross-sections typically moved under twofold, but at worst by over 10⁵ (in Ge). By the later, fuller set of those repeats, about one in nine distances between the minima, and one in seven Huang–Rhys factors, moved by 10% or more. Searching 26 crossings in all coordinates changed their barriers by about 20% of their mean, and lowered 5 by over 0.1 eV. In a small cell, VASP's HSE06 repeated 172 sums of the two relaxation energies to 0.3% of their mean in the wider gaps, and to 0.5% in the narrower. In one more it ended in another electronic state, and was 55% higher. A barrier that rests on an extended curve is rough. Searching 61 defects again, with three times the random moves, found a lower state at 7 of their 183 stable charges (4%).", "definitions": "Q is the mass-weighted distance along the straight line from the higher charge's minimum (x = 0) to the lower's (x = 1). A charge's relaxation energy is its energy at the other's structure above its own minimum. Its phonon energy is from the cell's curvature along Q about that minimum, and its Huang–Rhys factor counts the phonons in its relaxation. A barrier on the curves is the least classical energy at which the two states meet, with the carrier at its band's edge. Tunnelling or a crossing off the line can make a real activation energy far lower, and a repulsive centre's field adds to it. Marcus's is (released − λ)²/4λ, for the mean relaxation energy λ, where the two are within twofold. A capture is inverted if it releases more than the final charge's relaxation energy. Light's energies are vertical ones, between the level and that band's edge. They're given where they lie in the gap and both charges keep the carrier on the defect, and don't show that it glows. A width is at half height, for a Gaussian. It takes one vibration along the line for all those in the cell, and so is narrower than they would give wherever soft and stiff ones both take part. A cross-section is for direct capture by many phonons alone, into one final structure, and is the coefficient over √(3kT/m), with the density-of-states mass. It leaves out capture through excited or hydrogen-like states, other vibrations, Auger capture and light, so a real one can be far larger. The carrier is taken to be in its band, though many oxides trap holes by themselves. A host's atom between the sites, with an empty site beside it, has sometimes just swung aside by about 1 Å, with its bonds whole. A small v is a vacancy.", "notes_with_values_in_HSE06_unless_they_name_another_method": ["In this host HSE06 traps a hole with no defect, about 0.11 eV from its band's edge. So a defect binds one only by as much as its level is deeper than that."], "band_gap_eV": {"HSE06": 5.72, "DD-r²SCAN": 6.58, "HISS": 6.58, "r²SCAN": 4.59}, "level_above_valence_band_eV": {"HSE06": 5.01, "DD-r²SCAN": 5.47, "HISS": 5.71, "r²SCAN": 4.15}, "distance_between_the_minima_u½Å": {"HSE06": 2.42, "DD-r²SCAN": 2.48, "HISS": 2.47, "r²SCAN": 2.35}, "longest_move_of_an_atom_Å": {"HSE06": 0.12, "DD-r²SCAN": 0.13, "HISS": 0.13, "r²SCAN": 0.12}, "part_of_each_relaxation_energy_from_ions_beyond_the_cell_eV": 0.28, "states": [{"charge": 1, "net_spin_μB": 0, "structure_in_HSE06": "One F lies on a 3-fold site of O, with 3 Hf at 2.15 to 2.27 Å and 6 O at 2.48 to 2.78 Å. A 4-fold site of O is empty, 3.29 Å from the F.", "relaxation_energy_eV": {"HSE06": 0.85, "DD-r²SCAN": 0.9, "HISS": 0.92, "r²SCAN": 0.79}, "phonon_energy_meV": {"HSE06": 28, "DD-r²SCAN": 29, "HISS": 29, "r²SCAN": 28}, "Huang_Rhys_factor": {"HSE06": 24.0, "DD-r²SCAN": 25.0, "HISS": 25.0, "r²SCAN": 22.0}}, {"charge": 0, "net_spin_μB": 1, "structure_in_HSE06": "One F lies on a 3-fold site of O, with 3 Hf at 2.13 to 2.26 Å and 4 O at 2.52 to 2.75 Å. A 4-fold site of O is empty, 3.36 Å from the F.", "relaxation_is_a_rough_one_from_an_extended_curve_in": "r²SCAN", "relaxation_energy_eV": {"HSE06": 0.76, "DD-r²SCAN": 0.82, "HISS": 0.84, "r²SCAN": 0.67}, "phonon_energy_meV": {"HSE06": 28, "DD-r²SCAN": 28, "HISS": 29, "r²SCAN": 26}, "Huang_Rhys_factor": {"HSE06": 21.0, "DD-r²SCAN": 22.0, "HISS": 23.0, "r²SCAN": 18.0}}], "electron_capture": {"reaction": "F_O–v_O(+1) + e⁻ → F_O–v_O(0)", "centre": "attractive", "energy_released_eV": {"HSE06": 0.71, "DD-r²SCAN": 1.11, "HISS": 0.86, "r²SCAN": 0.43}, "barrier_rests_on_an_extended_curve_in": "DD-r²SCAN and r²SCAN", "barrier_on_the_curves_eV": {"HSE06": 0.0, "DD-r²SCAN": 0.03, "HISS": 0.0, "r²SCAN": 0.02}, "Marcus's_barrier_eV": {"HSE06": 0.0, "DD-r²SCAN": 0.02, "HISS": 0.0, "r²SCAN": 0.03}, "emitted_light_eV": {"DD-r²SCAN": 0.28}, "absorbed_light_that_frees_the_carrier_eV": {"HSE06": 1.56, "DD-r²SCAN": 2.01, "HISS": 1.79, "r²SCAN": 1.22}, "doubts_on_the_cross_section": "A value over 2.7e-14 cm² passes what s-wave scattering allows at 300 K, so it only shows that the capture is very fast.", "direct_multiphonon_cross_section_at_300_K_cm²": {"HSE06": 2.1e-13, "DD-r²SCAN": 1.1e-13, "HISS": 2.1e-13, "r²SCAN": 9.1e-14}, "its_range_among_the_hybrids_in_decades": 0.3, "in_HSE06": {"coupling_eV_per_u½Å": 0.033, "coupling_taken_at": "F_O–v_O(0)", "Sommerfeld_factor_at_300_K": 10.0, "coefficient_at_300_K_cm³_per_s": 2e-06, "cross_section_cm²": {"150 K": 4.8e-13, "450 K": 1.3e-13}, "its_activation_energy_near_300_K_eV": -0.03}}, "hole_capture": {"reaction": "F_O–v_O(0) + h⁺ → F_O–v_O(+1)", "centre": "neutral", "energy_released_eV": {"HSE06": 5.01, "DD-r²SCAN": 5.47, "HISS": 5.71, "r²SCAN": 4.15}, "barrier_on_the_curves_eV": {"HSE06": "over 2.5", "DD-r²SCAN": "over 2.5", "HISS": "over 2.5", "r²SCAN": "over 2.5"}, "Marcus's_barrier_eV": {"HSE06": "over 2.5", "DD-r²SCAN": "over 2.5", "HISS": "over 2.5", "r²SCAN": "over 2.5"}, "emitted_light_eV": {"HSE06": 4.15, "DD-r²SCAN": 4.57, "HISS": 4.79, "r²SCAN": 3.36}, "its_width_at_0_K_eV": {"HSE06": 0.47, "DD-r²SCAN": 0.48, "HISS": 0.49, "r²SCAN": 0.46}, "absorbed_light_that_frees_the_carrier_eV": {"DD-r²SCAN": 6.3, "HISS": 6.56}, "doubts_on_the_cross_section": "In HSE06 the capture releases over three times its relaxation energy, where one vibration gives far too little, and other routes usually take over.", "direct_multiphonon_cross_section_at_300_K_cm²": {"HSE06": "under 1e-24", "DD-r²SCAN": "under 1e-24", "HISS": "under 1e-24", "r²SCAN": "under 1e-24"}, "in_HSE06": {"coupling_eV_per_u½Å": 0.0036, "coupling_taken_at": "F_O–v_O(+1)", "Sommerfeld_factor_at_300_K": 1.0}}, "agreement_between_methods": {"the_level_lies": {"in the gap's upper half": "HSE06, DD-r²SCAN, HISS and r²SCAN"}, "the_lower_barrier_on_the_curves_is": {"the electron's": "HSE06, DD-r²SCAN, HISS and r²SCAN"}, "the_electron's_capture_is": {"not inverted": "HSE06 and r²SCAN", "inverted": "DD-r²SCAN and HISS"}, "the_hole's_capture_is": {"inverted": "HSE06, DD-r²SCAN, HISS and r²SCAN"}, "range_of_λ_among_the_hybrids_as_percent_of_its_mean": 9}, "atoms_in_HSE06": {"orbital_that_takes_the_carrier": "By Löwdin's projections at x = 0.5 and one k-point, which can make like atoms differ, it has 37% on Hf1 (mostly d), 18% on Hf2 (mostly d), 10% on Hf4 (mostly d) and 8% on Hf5 (mostly d), and 3% on the half of the atoms that is furthest from the defect.", "bonds_and_near_distances_that_change_most_Å_from_+1_to_0": ["Hf1–Hf2 3.439 → 3.271", "Hf1–Hf4 3.411 → 3.275", "Hf4–Hf2 3.543 → 3.431", "O8–Hf1 2.059 → 2.146", "O9–Hf1 2.119 → 2.200", "O6–Hf1 2.092 → 2.146", "Hf2–O10 2.133 → 2.185", "O2–Hf7 2.178 → 2.129", "Hf8–O1 2.216 → 2.171"], "shortest_distances_between_a_vacancy's_neighbours_Å": ["Hf–Hf 3.38 → 3.29 (3.46 in the perfect crystal)", "Hf–Hf 3.41 → 3.27 (3.41 in the perfect crystal)", "Hf–Hf 3.44 → 3.27 (3.44 in the perfect crystal)", "Hf–Hf 3.46 → 3.43 (3.44 in the perfect crystal)", "Hf–Hf 3.54 → 3.43 (3.56 in the perfect crystal)", "Hf–Hf 4.03 → 3.96 (4.02 in the perfect crystal)"], "columns": "atom | place at x = 0, in Å from the defect's middle | move to x = 1, in Å | moments at x = 0 and 1, in μB | Bader charges likewise", "nearest_atoms": ["F1 | 1.41 0.18 -0.83 | 0.05 -0.04 -0.05 | 0.00 0.02 | -0.81 -0.82", "Hf1 | 0.08 -1.39 -0.09 | -0.06 0.09 0.06 | 0.00 0.36 | 2.07 1.82", "Hf2 | -2.04 1.28 -0.57 | 0.06 -0.04 0.04 | 0.00 0.17 | 2.53 2.41", "Hf3 | 3.19 1.35 -0.57 | -0.01 0.00 -0.01 | 0.00 0.01 | 2.78 2.77", "Hf4 | -0.26 0.85 2.46 | -0.01 0.01 -0.05 | 0.00 0.10 | 2.59 2.52", "Hf5 | -2.51 -1.73 2.05 | 0.02 0.01 -0.01 | 0.00 0.09 | 2.62 2.52", "Hf6 | 0.57 0.91 -2.82 | 0.00 -0.01 0.00 | 0.00 0.01 | 2.78 2.78", "O1 | -0.87 -0.27 -1.71 | -0.03 0.00 -0.05 | 0.00 0.03 | -1.43 -1.43", "O2 | -0.94 2.27 1.04 | -0.01 0.07 0.03 | 0.00 0.03 | -1.43 -1.43", "O3 | 0.90 -0.62 1.70 | -0.01 -0.04 0.06 | 0.00 0.02 | -1.38 -1.38", "O4 | 2.31 1.93 -2.44 | 0.01 0.00 -0.01 | 0.00 0.00 | -1.36 -1.37", "O5 | -1.83 -0.25 3.40 | 0.00 0.01 -0.01 | 0.00 0.00 | -1.43 -1.43", "O6 | -0.92 -2.83 1.06 | -0.01 -0.05 0.01 | 0.00 0.02 | -1.41 -1.42", "O7 | 1.76 -0.63 -3.44 | 0.01 0.00 -0.02 | 0.00 0.00 | -1.36 -1.36", "O8 | 1.88 -2.36 0.13 | -0.01 -0.01 0.02 | 0.00 0.01 | -1.36 -1.36", "O9 | -0.52 -2.80 -1.55 | -0.01 0.01 0.00 | 0.00 0.01 | -1.41 -1.41", "Hf7 | -2.49 3.44 2.03 | -0.01 0.00 0.01 | 0.00 0.01 | 2.77 2.77", "O10 | -2.76 1.92 -2.48 | 0.01 -0.01 0.01 | 0.00 0.00 | -1.36 -1.36", "Hf8 | -1.62 -1.74 -3.19 | 0.01 0.00 0.01 | 0.00 0.01 | 2.78 2.77"]}, "curves_in_HSE06": {"columns": "x | Q in u½Å | the cell's energy in eV above its own minimum, of F_O–v_O(+1) | of F_O–v_O(0). Brackets mark a point that the curve leaves out, as one charge's electrons are changing their state there or before it, and a dash one that wasn't obtained.", "points": ["-2.20 | -5.31 | 2.592 | –", "-1.60 | -3.87 | 1.395 | –", "-1.04 | -2.52 | 0.596 | –", "-0.50 | -1.20 | 0.138 | (0.787)", "0.00 | 0.00 | 0.000 | 0.476", "0.25 | 0.60 | 0.035 | 0.281", "0.50 | 1.21 | 0.141 | 0.129", "0.75 | 1.81 | 0.319 | 0.033", "1.00 | 2.42 | 0.570 | 0.000", "1.52 | 3.67 | 1.325 | 0.149", "2.03 | 4.91 | 2.403 | 0.609", "2.55 | 6.17 | 3.824 | 1.407", "3.10 | 7.48 | 5.660 | 2.606"]}, "host_crystal": {"primitive_cell_Å": ["5.1136 0.0000 -0.0068", "0.0000 5.1816 0.0000", "-0.8647 0.0000 5.2237"], "supercell_matrix": [[-1, 2, -1], [1, 2, 1], [2, -1, -1]], "nearest_image_Å": 12.4, "means_over_directions_in_r²SCAN": {"optical_permittivity": 4.55, "static_permittivity": 17.6, "mean_longitudinal_optical_phonon_meV": 83}, "masses_of_one_band_and_valley_in_HSE06": {"electron": {"density_of_states": 1.6, "harmonic_mean": 1.3}, "hole": {"density_of_states": 3.1, "harmonic_mean": 2.7}}}, "run_times": ["HSE06 relaxation and search for lower electronic states in our DFT code, 3 runs (143 atoms): 29 to 38 s each on one H100.", "HSE06 in our DFT code: both charges' relaxations, the points of both curves, and the searches for lower electronic states (143 atoms): 234 s on one H100.", "HSE06 relaxation of the perfect supercell, and band edges in the primitive cell, in our DFT code (144 atoms): 19 s on one H200.", "HSE06 electron–phonon couplings with the band edges in our DFT code (143 atoms): 169 s on one H100.", "DD-r²SCAN in our DFT code: both charges' relaxations, the points of both curves, and the searches for lower electronic states (143 atoms): 385 s on one H100.", "DD-r²SCAN relaxation of the perfect supercell, and band edges in the primitive cell, in our DFT code (144 atoms): 26 s on one H200.", "HISS in our DFT code: both charges' relaxations, the points of both curves, and the searches for lower electronic states (143 atoms): 273 s on one H100.", "HISS relaxation of the perfect supercell, and band edges in the primitive cell, in our DFT code (144 atoms): 49 s on one H200.", "r²SCAN in our DFT code: both charges' relaxations, the points of both curves, and the searches for lower electronic states (143 atoms): 1,848 s on 32 vCPUs (AMD EPYC 9755).", "r²SCAN relaxation of the perfect supercell, and band edges in the primitive cell, in our DFT code (144 atoms): 21 s on 32 vCPUs (AMD EPYC)."]}